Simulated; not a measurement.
{"formula": "K2CeS3", "space_group": "C2/m", "property": "band gap", "method": {"name": "HSE06, without phonons or spin–orbit coupling, but for the values that name the coupling", "program": "dft", "known_error": "In our three tests on gaps that end in an empty f level, HSE06 without spin–orbit coupling lay 0 to 1.1 eV above the measured optical gap."}, "notes": ["Coordinates of k are in the reciprocal axes of the conventional cell.", "The remaining notes are on the crystal's structure and ground state.", "r²SCAN leaves the 4f electron of trivalent Ce at the Fermi level, which can make an insulator a metal. A partly filled 4f shell has several states in r²SCAN, and a calculation can end in one that is up to 0.1 eV per atom above the lowest."], "caution": "The crystal's structure or ground state is in some doubt; see the notes after the results.", "structure": {"cell": {"a": 7.294, "b": 12.611, "c": 7.623, "beta": 108.77}, "sites": [["K", "2a", 0, 0, 0], ["K", "2d", 0, 0.5, 0.5], ["K", "4g", 0, 0.3452, 0], ["Ce", "4h", 0, 0.1677, 0.5], ["S", "4i", 0.1991, 0, 0.7067], ["S", "8j", 0.2426, 0.1862, 0.29]], "relaxed_in": "r²SCAN+rVV10", "starting_structure": "a calculated one from the Alexandria database"}, "values": {"band_gap_eV": 2.43, "gap_type": "direct", "valence_top_at": "Γ", "conduction_bottom_at": "Γ", "least_direct_gap_eV": 2.43, "band_gap_with_spin_orbit_eV": 2.35}, "ground_state": {"method": "r²SCAN+rVV10", "program": "dft", "energy_above_hull_meV_per_atom": 0, "band_gap_eV": 1.52, "magnetic_order": "none"}, "notes_on_the_results": {"notes": ["The conduction bands are as low at the zone-boundary point k = (0, 0, 0.5), to within 0.01 eV.", "The gap with spin–orbit coupling is HSE06's, less the 0.08 eV that the coupling takes from the gap in r²SCAN on this structure.", "The remaining notes are on the crystal's structure and ground state.", "Its Ce comes out tetravalent, with no moment, which is doubtful in a compound without N, O, F or Cl: in our tests Ce was trivalent in all 30 such compounds that had a gap and a measured structure, though most of their formulas ask for that. So the real crystal, if it exists, may have moments on Ce, and then a narrower gap or none, whatever the method's usual error."]}, "run_times": {"this_property": ["HSE06 single point with band energies (12 atoms, 30 k-points, bands at 4 k-points): 2.7 min on 16 vCPUs (AMD EPYC).", "r²SCAN single point, 2 runs (12 atoms): 11 s (30 k-points) and 30 s (5×5×5 k-mesh) on 4 vCPUs (Intel Xeon).", "r²SCAN single point with band energies (12 atoms, 30 k-points, bands at 76 k-points): 12 s on 16 vCPUs (Intel Xeon).", "r²SCAN single point with band energies (12 atoms, 30 k-points, bands at 30 k-points): 13 s on 4 vCPUs (Intel Xeon).", "r²SCAN+SOC single point with band energies (12 atoms, 30 k-points, with a search for the band edges over many further k-points): 9 s on 16 vCPUs (AMD EPYC).", "Together these used 53 vCPU-minutes.", "Of these, the runs added for a study of the band edges with spin–orbit coupling (methods run: r²SCAN, r²SCAN+SOC) used 9.2 vCPU-minutes.", "A calculation may also rest on runs that weren't added for it."]}}